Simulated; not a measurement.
{"film": "amorphous Ga–Zn oxide (Ga:Zn = 5:1)", "defect": "one N in place of an O", "series": "N atoms in place of O in amorphous Ga–Zn oxide (Ga:Zn = 5:1), from site to site", "method": "Plane-wave PAW DFT in our DFT code, at the one k-point (¼, ¼, ¼) and at the film's own fixed lattice. r²SCAN found the structures, with the middle of a smooth cutoff at 330 eV in the searches and then at 540 eV. HSE06, DD-PBE0 and HISS are single points at those structures, at 510 eV. DD-PBE0 has 1/ε∞ = 0.309 of exact exchange, by the film's calculated ε∞, and HISS is a double range-separated hybrid. An even number of electrons was relaxed without spin, and then tested for a lower magnetic state in r²SCAN, but not in the hybrids. \"HSE06, relaxed\" is no single point, but has each structure converged again in HSE06. At each charge DFT relaxed starting structures about the site. Where a first round of those gave a form of the wanted sort, with an even number of electrons, a learned potential proposed more. The lowest form of that sort was taken, which needn't be the lowest in the cell. Where hops were searched, it then settled, step by step, into any lower minimum that it reaches with its charge kept, either over less than 0.2 eV or, if that minimum is no hop away, by a way no higher than its lowest hop. The film wasn't annealed about it. At −1 it's the ion N³⁻ at the chosen O's site, or within 2.5 Å of it. At 0 that N has one hole, and at +1 it's bonded to a neighbouring O, wherever the two then lie. A lone N with two holes, or one that is bonded to several O, wasn't searched. A single hole counts as trapped if two atoms have at least 0.45 of its spin in r²SCAN, by Hirshfeld's moments. r²SCAN tends to spread a hole, and to distort the film too little about it. It may find none where a hybrid would, and the hybrids' single points may bind one too weakly. That, or a missed form, would make the correlation energy U too low. A formation energy has the Fermi level at the same method's conduction edge, counts N from ½N₂ and O from ½O₂ at rest, and has Kumagai and Oba's correction for a charge's images. A level (q/q′) is the Fermi level at which those charges' lowest forms tie. Unless they say otherwise, levels are counted from the same method's conduction edge in the perfect cell, with its atoms at rest, so a positive one is in the band. The valence edge is that cell's highest filled level, and a level under it means that the holes would rather be in the band. Two charges' forms may lie at different places, and what is calculated from both then includes the energy of that move. The edges are from a 2×2×2 mesh through Γ. Electrons that spread over more than a quarter of the atoms are the band's, and give no value. Atoms' charges and spins, lengths and harmonic wavenumbers are r²SCAN's, the last with all but the defect's own atoms held. A free energy adds the ideal gases, those atoms' modes and an O₂'s spin states, less the chosen O's three modes for each O of the film that those atoms include or replace, and no other change in the film's vibrations or edges. To see whether the glass itself had relaxed, each of r²SCAN's forms was undone and relaxed, which can miss a gain. A form one hop away wasn't, and may include one. It's the end of a hop that was recorded, and others may end lower. In, Ga and Zn count as bonded to O, F or N within 2.65, 2.35 and 2.5 Å, and to Cl within 0.35 more. Two anions are bonded within 2.1 Å, or 2.3 with Cl. A metal's count of O leaves out an added O₂. Its bond to O is broken or made if it passes that length by 0.15 Å on both sides. Coordinates are in Å from the middle of the defect's anions, or from the O that has most of a lone hole, as are a form's distances to the chosen site and to other forms. The film's change leaves out any atom that is added or taken out, with its bonds.", "film's_making": "The film is modelled by 8 cubic, periodic and stoichiometric cells of 174 atoms, with no surface and no hydrogen of their own. A learned potential cooled each from a melt, at 10 K/ps from 1,900 to 700 K, at no pressure. r²SCAN relaxed the cells to zero pressure, though a cube keeps a shear stress of about 1 GPa, and aged them: it put a vacancy (neutral, and +2) or a proton at each O, or a hydride beside each metal atom, relaxed, undid that and relaxed again, and kept any form that was over 0.04 eV lower with no O–O or metal–metal bond. A wider search can still find lower ones. A sputtered or ALD film isn't made so, and its structure may differ.", "known_errors": "At 30 sites of ten such defects in three compositions, r²SCAN's search was repeated with up to twice the starts and other random shakes. Of their 55 forms, 51 kept their energy within 0.05 eV. The other four differed by 0.3 to 0.5 eV (20 to 35% of r²SCAN's mean gap), two each way, so a search can miss a lower form. In cells four times as large, relaxed again in r²SCAN at the lower cutoff and with no new search, 55 formation energies moved by 0.13 eV, and 39 levels by 0.12 (root mean squares; both about 9% of that gap). Those of charged added O, of two holes and of two trapped electrons moved by up to 0.5. At the same structures, 16 r²SCAN levels differed in VASP by 0.04 eV, and 47 formation energies by 0.08 (root mean squares; 3 and 6% of that gap). From each method's conduction edge, 27 two-electron levels of added O, and of N, F or Cl in an O's place, lay on average 0.60 eV higher in r²SCAN than in the RPA with G₀W₀'s edge, and 0.42 higher in HSE06 (20 and 14% of G₀W₀'s gap). DD-PBE0's and HISS's differed from the RPA's by 2 and 4% of it (root mean squares).", "lab_check": "No energy or level of this defect in an amorphous film was compared with a measurement, so those and their trends with composition are unchecked. In crystals, the enthalpies of making Zn₃N₂, GaN and InN from their metals' oxides and N₂, with O₂ given off, were compared with measured ones, at 298 K and with r²SCAN's harmonic modes. HSE06's were 8% too low (0.39 eV for each N; a root mean square), which misses our bar of 0.2 eV, DD-PBE0's 8%, r²SCAN's 6% and HISS's 3%. HSE06's changes between metals were off by 22% of the measured changes, within our bar of 50%. In crystalline ZnO, the (0/−1) level's depth under the conduction edge was compared with a measured optical threshold. HSE06's was 45% too shallow (0.95 eV), which misses our bar of 0.3 eV, r²SCAN's 72%, DD-PBE0's 30% and HISS's 27%, though a threshold can overstate a level's depth. There HSE06 puts most of the neutral form's hole on N, as is observed. The level's change between oxides is unchecked. HSE06's gap of amorphous InGaZnO₄ is 21% under measured ones, and DD-PBE0's and HISS's are 8 to 9% over.", "cell": {"atoms": "Ga60 Zn12 O102", "side_Å": 12.78, "film's_density_g/cm³": 5.2}, "site": "cell 6, site 113 (Ga3), an O that was chosen at random, apart from its cell's others", "that_O_in_the_perfect_film": {"its_metals_(and_how_many_O_each_has)": "Ga at 1.83 Å (4 O), Ga at 1.84 Å (4 O), Ga at 1.92 Å (4 O)", "Bader_charge_e": -1.33, "electron's_potential_energy_over_the_mean_at_O_eV": -0.81, "atoms_within_3.5_Å_of_it_xyz": "O 0.00 0.00 0.00; Ga -1.78 -0.36 -0.16; Ga 0.64 1.73 0.12; Ga 1.02 -0.94 -1.33; O -0.22 -2.23 -1.61; O 2.54 -1.17 -0.34; O -0.49 2.67 -0.95; O -2.17 -1.76 0.94; O 1.42 0.44 -2.57; O 2.41 1.73 -0.25; O 0.62 2.31 1.87; O -2.51 -0.64 -1.82; O -3.07 0.89 0.27; O 0.00 -0.37 3.20; O 1.11 -2.61 1.57; Ga -0.77 -2.90 1.38; Ga 1.61 -1.20 2.71"}, "cell's_gap_eV": {"r²SCAN": 2.15, "HSE06": 3.37, "DD-PBE0": 4.68, "HISS": 4.33, "HSE06, relaxed": 3.42}, "calculated_static_permittivity_in_the_correction": 11.0, "charges": [{"charge": "+1", "starting_structures": "42", "it_is": "N bonded to an O", "bonds": ["O–N at 1.510 Å"], "its_anions": [{"atom": "O", "its_metals_(and_how_many_O_each_has)": "Ga at 1.95 Å (4 O), Zn at 2.14 Å (5 O)", "Bader_charge_e": -0.85}, {"atom": "N", "its_metals_(and_how_many_O_each_has)": "Ga at 1.90 Å (3 O), Ga at 1.91 Å (3 O), Ga at 2.06 Å (3 O)", "Bader_charge_e": -0.95}], "from_the_chosen_site_Å": 1.59, "film's_change": {"furthest_move": "Ga by 0.99 Å", "move_over_0.5_Å": "2 Ga, 1 Zn and 5 O", "bonds_broken": "4 Ga–O and 2 Zn–O", "bonds_made": "4 Ga–O and 3 Zn–O"}, "atoms_within_3.5_Å_xyz": "O -0.16 0.66 -0.33; N 0.16 -0.66 0.33; Ga 1.53 -0.15 1.54; Ga -1.45 -1.68 0.46; Ga -0.95 2.24 0.49; Ga 1.29 -2.00 -0.75; Zn 0.43 0.95 -2.37; O 1.94 -0.74 -1.94; O 2.80 0.74 0.61; O -2.83 -0.56 0.97; O 0.97 1.05 2.78; O -2.22 -1.98 -1.19; O -1.12 0.06 -3.03; O -1.88 1.94 2.08; O 0.12 -3.37 -0.94", "its_own_atoms'_wavenumbers_cm⁻¹": [787, 756, 557, 420, 352, 238], "formation_energy_eV": {"r²SCAN": 6.53, "HSE06": 6.78, "DD-PBE0": 7.42, "HISS": 7.46, "HSE06, relaxed": 6.79}, "of_which_the_images'_correction_in_r²SCAN_eV": 0.08, "to_add_for_a_free_energy_eV": {"against": "1 bar of N₂ and 0.2 bar of O₂"}}, {"charge": "0", "starting_structures": "7, of which 1 shared their charge with a band, or had no bond to hold it", "its_anions": [{"atom": "N", "its_metals_(and_how_many_O_each_has)": "Ga at 1.85 Å (3 O), Ga at 1.87 Å (3 O), Ga at 1.93 Å (3 O)", "Bader_charge_e": -1.21, "spin": 0.74}], "atoms_with_at_least_0.1_of_the_hole's_spin": [{"atom": "N", "its_metals_(and_how_many_O_each_has)": "Ga at 1.85 Å (3 O), Ga at 1.87 Å (3 O), Ga at 1.93 Å (3 O)", "Bader_charge_e": -1.21, "spin": 0.74, "is_the_defect's_own_atom": true}], "from_the_chosen_site_Å": 0.1, "film's_change": {"furthest_move": "Ga by 0.10 Å"}, "atoms_within_3.5_Å_xyz": "N 0.00 0.00 0.00; Ga -1.80 -0.44 -0.07; Ga 0.74 1.71 0.21; Ga 1.04 -1.01 -1.28; O -0.40 2.62 -0.90; O -0.15 -2.34 -1.60; O 2.58 -1.24 -0.30; O 1.47 0.37 -2.53; O 2.50 1.70 -0.20; O -2.17 -1.86 1.00; O 0.71 2.28 1.96; O -2.49 -0.73 -1.75; O -3.09 0.80 0.34; O 0.02 -0.42 3.21; O 1.12 -2.66 1.60; Ga -0.76 -2.99 1.43; Ga 1.64 -1.27 2.76", "formation_energy_eV": {"r²SCAN": 4.68, "HSE06": 4.79, "DD-PBE0": 4.8, "HISS": 4.86, "HSE06, relaxed": 4.78}}, {"charge": "−1", "starting_structures": "23", "it_is": "a nitride ion", "its_anions": [{"atom": "N", "its_metals_(and_how_many_O_each_has)": "Ga at 1.82 Å (3 O), Ga at 1.84 Å (3 O), Ga at 1.86 Å (3 O)", "Bader_charge_e": -1.64}], "from_the_chosen_site_Å": 0.26, "film's_change": {"furthest_move": "Ga by 0.22 Å"}, "atoms_within_3.5_Å_xyz": "N 0.00 0.00 0.00; Ga -1.77 -0.23 -0.35; Ga 0.61 1.73 -0.07; Ga 0.93 -0.81 -1.39; O 2.58 -1.12 -0.61; O -2.25 -1.72 0.65; O -0.11 -2.19 -1.96; O 0.64 2.43 1.66; O -0.43 2.76 -1.21; Ga 1.57 -1.07 2.39; O 2.41 1.82 -0.49; Ga -0.78 -2.76 1.08; O 0.01 -0.27 3.07; O 1.10 -2.55 1.33; O 1.44 0.43 -2.80; O -2.50 -0.58 -2.03; O -3.13 0.96 0.03; O 2.86 0.21 1.92; Ga -0.04 1.55 3.13", "its_own_atoms'_wavenumbers_cm⁻¹": [800, 700, 420], "highest_filled_Kohn–Sham_level,_where_it's_over_the_valence_edge_and_lies_at_the_defect,_from_the_conduction_edge_eV": {"r²SCAN": -1.78, "HSE06": -2.79, "DD-PBE0": -4.04, "HISS": -3.66, "HSE06, relaxed": -2.82}, "formation_energy_eV": {"r²SCAN": 3.07, "HSE06": 2.77, "DD-PBE0": 2.24, "HISS": 2.45, "HSE06, relaxed": 2.73}, "of_which_the_images'_correction_in_r²SCAN_eV": 0.14, "to_add_for_a_free_energy_eV": {"against": "1 bar of N₂ and 0.2 bar of O₂", "100 °C": -0.05}}], "between_the_charges'_forms_in_r²SCAN_Å": {"+1 and 0": 1.5, "+1 and −1": 1.8, "0 and −1": 0.3}, "levels_from_the_conduction_edge_eV": {"(+1/−1)": {"r²SCAN": -1.73, "HSE06": -2.01, "DD-PBE0": -2.59, "HISS": -2.5, "HSE06, relaxed": -2.03}, "(+1/0)": {"r²SCAN": -1.84, "HSE06": -1.99, "DD-PBE0": -2.62, "HISS": -2.6, "HSE06, relaxed": -2.01}, "(0/−1)": {"r²SCAN": -1.61, "HSE06": -2.02, "DD-PBE0": -2.56, "HISS": -2.41, "HSE06, relaxed": -2.05}}, "those_levels_over_the_valence_edge_eV": {"(+1/−1)": {"r²SCAN": 0.42, "HSE06": 1.37, "DD-PBE0": 2.09, "HISS": 1.82, "HSE06, relaxed": 1.39}, "(+1/0)": {"r²SCAN": 0.31, "HSE06": 1.38, "DD-PBE0": 2.06, "HISS": 1.73, "HSE06, relaxed": 1.41}, "(0/−1)": {"r²SCAN": 0.54, "HSE06": 1.35, "DD-PBE0": 2.12, "HISS": 1.92, "HSE06, relaxed": 1.37}}, "correlation_energy_U,_the_second_electron's_level_less_the_first's_eV": {"r²SCAN": 0.23, "HSE06": -0.03, "DD-PBE0": 0.06, "HISS": 0.19, "HSE06, relaxed": -0.04}, "stablest_of_these_charges_at_the_conduction_edge,_before_any_hop": {"r²SCAN": "−1", "HSE06": "−1", "DD-PBE0": "−1", "HISS": "−1", "HSE06, relaxed": "−1"}, "those_methods_agree_on_it": true, "formation_energy_of_this_site's_bare_vacancy,_before_any_settling_elsewhere,_by_charge_eV": {"+2": {"r²SCAN": 5.67, "HSE06": 5.98, "DD-PBE0": 7.17, "HISS": 7.17, "HSE06, relaxed": 6.02}, "0": {"r²SCAN": 3.68, "HSE06": 3.46, "DD-PBE0": 3.52, "HISS": 3.7, "HSE06, relaxed": 3.45}}, "energy_of_filling_it_from_½N₂,_with_electrons_at_the_conduction_edge_eV": {"from charge 0 to −1": {"r²SCAN": -0.61, "HSE06": -0.69, "DD-PBE0": -1.29, "HISS": -1.25, "HSE06, relaxed": -0.72}, "from charge +2 to −1": {"r²SCAN": -2.6, "HSE06": -3.21, "DD-PBE0": -4.93, "HISS": -4.72, "HSE06, relaxed": -3.28}}, "note_on_the_runs": "A run of rough relaxations has up to four, with the time of all and the steps of the longest.", "run_times": ["rough r²SCAN relaxations of a search, in our DFT code, 36 runs (174 atoms): 80 to 3,203 s each on 4 vCPUs (AMD EPYC, Intel Xeon).", "relaxations with a learned potential, and not DFT, 2 runs (174 atoms): 5 to 6 s each on one shared H100.", "r²SCAN relaxation and single point, in our DFT code, 4 runs (174 atoms): 305 to 545 s each on 8 vCPUs (AMD EPYC, Intel Xeon).", "single points in HSE06, DD-PBE0, HISS, with the search for lower states, in our DFT code, 4 runs (174 atoms): 43 to 91 s each on one H100.", "HSE06 relaxation and single point, in our DFT code, 4 runs (174 atoms): 21 to 42 s each on one H100.", "r²SCAN force constants by finite differences, in our DFT code, 3 runs (174 atoms): 412 to 514 s each on 8 vCPUs (AMD EPYC, Intel Xeon).", "the molecule N₂ in each method, with its modes, in our DFT code (2 atoms): 217 s on 8 vCPUs (AMD EPYC).", "the molecule O₂ in each method, in our DFT code (2 atoms): 44 s on one H200.", "single points in r²SCAN, HSE06, DD-PBE0, HISS, with the search for lower states, in our DFT code (174 atoms): 133 s on one H100.", "single points in HSE06, with the search for lower states, in our DFT code (174 atoms): 40 s on one H100."]}